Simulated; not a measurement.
{"formula": "Mg3Ru2", "space_group": "P4_132", "property": "plasma frequency and Fermi velocity", "method": {"name": "r²SCAN", "program": "The DFT code and BoltzTraP2 26.3.1", "known_error": "In our tests on 28 metals, its plasma frequencies missed the measured ones by 13% in the median and were mostly too high, most of all in the magnets Fe and FeSn, at 1.7 and 2.6 times the measured."}, "notes": ["BoltzTraP2 interpolated the bands from 40 irreducible k-points. The sums over the Fermi surface are at 300 K, without spin–orbit coupling. The plasma frequency is Drude's, unscreened. All electrons are taken to have one mean free path λ, which isn't calculated. Correlations that make electrons heavier are left out."], "values": {"plasma_frequency_eV": 2.13, "rms_fermi_velocity_1e5_m_per_s": 2.74, "resistivity_times_mean_free_path_1e-16_ohm_m2": 32.1}, "structure": {"cell": {"a": 6.911}, "sites": [["Mg", "12d", 0.125, 0.2059, 0.4559], ["Ru", "8c", 0.0754, 0.0754, 0.0754]], "relaxed_in": "r²SCAN", "starting_structure": "a measured one from the Crystallography Open Database"}, "ground_state": {"method": "r²SCAN", "program": "dft", "energy_above_hull_meV_per_atom": 0, "magnetic_order": "none"}, "run_times": {"this_property": ["r²SCAN single point with band energies (20 atoms, 128 k-points, bands at 19 k-points): 28 s on 4 vCPUs (AMD EPYC).", "r²SCAN single point with band energies, 2 runs (20 atoms, 128 k-points): 13 s (bands at 40 k-points) and 56 s (bands at 320 k-points) on 16 vCPUs (AMD EPYC).", "BoltzTraP2, band interpolation and Boltzmann transport, 2 runs (20 atoms, 9 bands): 2 s (19 irreducible k-points) and 2 s (40 irreducible k-points) on 4 vCPUs (Intel Xeon).", "Together these used 21 vCPU-minutes."]}}